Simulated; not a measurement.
{"formula": "TlAgS", "space_group": "Pnma", "property": "effective masses", "method": {"name": "r²SCAN without spin–orbit coupling or phonons, as the bare bands' conductivity masses, averaged over each edge's carriers at 300 K", "program": "The DFT code and BoltzTraP2 26.3.1", "known_error": "In our tests against HSE06 with spin–orbit coupling, r²SCAN's mean masses were 8% off for the electrons of 12 semiconductors and 13% off for the holes of nine, which were mostly too light."}, "notes": ["A carrier's mass is the harmonic mean over directions.", "The distance to the next band is the least at one k-point, among the states within 0.1 eV of the edge.", "Spin–orbit coupling on its heavy atoms can change the masses markedly.", "Coordinates of k are in the reciprocal axes of the conventional cell.", "The remaining notes are on the crystal's structure and ground state.", "r²SCAN puts Cu's and Ag's filled d levels too high, so such a compound's gap is typically 0.6 to 1.1 eV too narrow, and can close."], "caution": "The crystal's structure or ground state is in some doubt; see the notes after the results.", "values": {"electron_mass_mₑ": 0.37, "electron_masses_by_direction_mₑ": {"along b": 0.2, "along c": 0.44, "along a": 1.0}, "electron_density_of_states_mass_mₑ": 0.58, "effective_density_of_conduction_states_at_300_K_per_cm3": 1.1e+19, "conduction_bottom_at": "near k = (0.09, 0, 0)", "distance_to_the_next_conduction_band_eV": 0.53, "hole_mass_mₑ": 0.7, "hole_masses_by_direction_mₑ": {"along c": 0.48, "along b": 0.52, "along a": 3.9}, "hole_density_of_states_mass_mₑ": 1.1, "effective_density_of_valence_states_at_300_K_per_cm3": 2.7e+19, "valence_top_at": "near k = (0.09, 0, 0)", "distance_to_the_next_valence_band_eV": 0.06}, "structure": {"cell": {"a": 9.235, "b": 4.4, "c": 7.181}, "sites": [["Tl", "4c", -0.0011, 0.25, 0.2279], ["Ag", "4c", 0.2349, 0.25, 0.5721], ["S", "4c", 0.3053, 0.25, 0.9105]], "relaxed_in": "r²SCAN", "starting_structure": "a calculated one from the Materials Project"}, "ground_state": {"method": "r²SCAN", "program": "dft", "energy_above_hull_meV_per_atom": 13, "magnetic_order": "none"}, "notes_on_the_results": {"notes": ["The remaining notes are on the crystal's structure and ground state.", "The crystal's relaxation moved far from the starting structure."]}, "run_times": {"this_property": ["r²SCAN single point with band energies, 2 runs (12 atoms, 90 k-points): 12 s (bands at 1 k-point) and 18 s (bands at 45 k-points) on 4 vCPUs (AMD EPYC).", "r²SCAN single point with band energies, 5 runs (12 atoms, 90 k-points): from 11 s (bands at 206 k-points) to 19 s (bands at 320 k-points) on 16 vCPUs (AMD EPYC), summing to 76 s.", "BoltzTraP2, band interpolation and Boltzmann transport (12 atoms, 7 bands, 486 irreducible k-points): 23 s on 4 vCPUs (AMD EPYC).", "Together these used 24 vCPU-minutes."]}}